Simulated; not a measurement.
{"formula": "TiSb3(PO4)6", "space_group": "R3", "property": "Bader charges", "method": {"name": "r²SCAN+U (U = 1.4 eV on Ti), with Bader's analysis of the density", "program": "our DFT code", "known_error": "In our tests on over 100 crystals, our DFT code's and VASP's mean charges of an element differed by 0.01 e in the median, and by about 0.3 e at most, in perchlorates, where our DFT code's match a calculation with all the electrons."}, "notes": ["Sites are numbered by element in the order of the structure's list, and are given only where an element's atoms differ by 0.05 e or more.", "A Bader charge is not an oxidation state: in a salt it's usually smaller, and in an alloy it also counts how the atoms share the space.", "Our own script averages the atoms' charges, and gives any maximum of the density on a bond between two like atoms of a non-metal or metalloid to those atoms.", "The values leave out spin–orbit coupling.", "The remaining notes are on the crystal's structure and ground state.", "r²SCAN+U can choose the wrong magnetic order, or give one to a crystal that really has none."], "caution": "The crystal's structure or ground state is in some doubt; see the notes after the results.", "structure": {"cell": {"a": 8.339, "c": 22.814}, "sites": [["Ti", "3a", 0, 0, -0.0005], ["Sb", "3a", 0, 0, 0.2038], ["Sb", "3a", 0, 0, 0.5068], ["Sb", "3a", 0, 0, 0.7146], ["P", "9b", 0.0007, 0.7108, 0.6053], ["P", "9b", 0.0073, 0.2917, 0.1067], ["O", "9b", 0.0193, 0.8258, 0.9489], ["O", "9b", 0.0161, 0.2001, 0.0503], ["O", "9b", 0.0731, 0.8562, 0.2526], ["O", "9b", 0.0838, 0.8622, 0.5567], ["O", "9b", 0.1531, 0.7054, 0.3282], ["O", "9b", 0.1598, 0.4484, 0.4363], ["O", "9b", 0.1887, 0.4448, 0.8229], ["O", "9b", 0.2067, 0.4445, 0.1238]], "relaxed_in": "r²SCAN+U (U = 1.4 eV on Ti)", "starting_structure": "a calculated one from the Alexandria database"}, "values": {"mean_charges_e": {"Ti": 2.53, "Sb": 3.1, "P": 3.91, "O": -1.47}, "charges_of_unlike_sites_e": {"Sb1": 3.3, "Sb2": 3.26, "Sb3": 2.74, "O1": -1.44, "O2": -1.48, "O3": -1.48, "O4": -1.47, "O5": -1.5, "O6": -1.46, "O7": -1.47, "O8": -1.46}, "mean_basin_volumes_Å3": {"Ti": 6.8, "Sb": 9.4, "P": 2.8, "O": 16.0}}, "ground_state": {"method": "r²SCAN+U", "program": "our DFT code", "energy_above_hull_meV_per_atom": 20, "magnetic_order": "antiferromagnetic", "kind_of_order_is_decided_in_this_method": false}, "notes_on_the_results": {"notes": ["The basins leave out 5% of the cell, where the density is under 0.001 electrons per bohr³.", "The remaining notes are on the crystal's structure and ground state.", "Started from a learned potential's guess instead, DFT relaxes the crystal into another form, with space group R3 and 13.22 Å³ per atom, which is 4 meV per atom lower.", "Where a spin is spread over several atoms, as here, the gap in r²SCAN+U was mostly from a tenth to nearly all of HSE06's in our tests."]}, "run_times": {"this_property": ["Our DFT code, r²SCAN+U single point with Bader charges (68 atoms, 54 k-points, spin-polarised): 13 min on 16 vCPUs (AMD EPYC)."]}}